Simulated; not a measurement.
{"formula": "AuGeF6", "space_group": "P-1", "property": "Bader charges", "method": {"name": "r²SCAN+rVV10, with Bader's analysis of the density", "program": "our DFT code", "known_error": "In our tests on over 100 crystals, our DFT code's and VASP's mean charges of an element differed by 0.01 e in the median, and by about 0.3 e at most, in perchlorates, where our DFT code's match a calculation with all the electrons."}, "notes": ["A Bader charge is not an oxidation state: in a salt it's usually smaller, and in an alloy it also counts how the atoms share the space.", "Our own script averages the atoms' charges, and gives any maximum of the density on a bond between two like atoms of a non-metal or metalloid to those atoms.", "The values leave out spin–orbit coupling.", "The remaining notes are on the crystal's structure and ground state.", "Without a U, the gap in r²SCAN+rVV10 of a compound with moments on an open d shell can be several times too narrow.", "With spin–orbit coupling a gap in r²SCAN+rVV10 is usually too narrow, so it needn't be nearer the real one than the gap without.", "r²SCAN+rVV10 can choose the wrong magnetic order, or give one to a crystal that really has none."], "structure": {"cell": {"a": 4.89, "b": 5.039, "c": 5.246, "alpha": 112.45, "beta": 91.29, "gamma": 117.49}, "sites": [["Au", "1a", 0, 0, 0], ["Ge", "1f", 0.5, 0, 0.5], ["F", "2i", 0.1396, 0.6318, 0.3044], ["F", "2i", 0.2952, 0.1719, 0.7411], ["F", "2i", 0.4416, 0.181, 0.2735]], "relaxed_in": "r²SCAN+rVV10", "starting_structure": "a calculated one from the Alexandria database"}, "values": {"mean_charges_e": {"Au": 1.31, "Ge": 2.79, "F": -0.68}, "mean_basin_volumes_Å3": {"Au": 18.5, "Ge": 5.5, "F": 13.1}}, "ground_state": {"method": "r²SCAN+rVV10", "program": "our DFT code", "energy_above_hull_meV_per_atom": 0, "magnetic_order": "antiferromagnetic"}, "run_times": {"this_property": ["Our DFT code, r²SCAN+rVV10 single point with Bader charges (16 atoms, 216 k-points, spin-polarised): 31 s on 16 vCPUs (AMD EPYC)."]}}